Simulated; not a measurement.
{"formula": "CaRu2Ga2B", "space_group": "P4/mmm", "property": "electric field gradients and quadrupole couplings", "method": {"name": "r²SCAN", "program": "dft", "known_error": "In our tests on 74 crystals, 83 quadrupole couplings of various elements lay typically 10% from the measured ones, and within 25% four times in five, though small ones can be far off."}, "notes": ["The gradients are for atoms at rest. Vzz is the tensor's principal value of largest size. A coupling is the size of eQVzz/h, for the isotope's tabulated quadrupole moment Q (Stone, IAEA, INDC(NDS)-0833, 2021)."], "caution": "Some of these results are doubtful; see the notes after them.", "structure": {"cell": {"a": 4.169, "c": 5.482}, "sites": [["Ca", "1a", 0, 0, 0], ["Ru", "2e", 0, 0.5, 0.5], ["Ga", "2h", 0.5, 0.5, 0.2327], ["B", "1b", 0, 0, 0.5]], "relaxed_in": "r²SCAN", "starting_structure": "a calculated one, made by putting other elements into a structure from the Materials Project or the Crystallography Open Database and relaxing it with the learned potential PET-OMat"}, "values": {"sites": {"Ca": {"Vzz_1e21_V_per_m2": -2.63, "asymmetry": 0.0, "isotope": "43Ca", "quadrupole_coupling_size_MHz": 2.6, "highest_NQR_line_MHz": 0.556}, "Ru": {"Vzz_1e21_V_per_m2": 8.01, "asymmetry": 0.86, "isotope": "101Ru", "quadrupole_coupling_size_MHz": 89.1, "highest_NQR_line_MHz": 24.1}, "Ga": {"Vzz_1e21_V_per_m2": -2.14, "asymmetry": 0.0, "Vzz_axis": "along c (towards a neighbouring Ga)", "isotope": "69Ga", "quadrupole_coupling_size_MHz": 8.84, "highest_NQR_line_MHz": 4.42}, "B": {"Vzz_1e21_V_per_m2": 1.82, "asymmetry": 0.0, "isotope": "11B", "quadrupole_coupling_size_MHz": 1.79, "highest_NQR_line_MHz": 0.893}}}, "ground_state": {"method": "r²SCAN", "program": "dft", "energy_above_hull_meV_per_atom": 0, "magnetic_order": "none"}, "notes_on_the_results": {"notes": ["By Löwdin's projections, Ga's p orbital along the axis of Vzz holds 0.76 electrons, and the two across it 0.73 each on average. These counts move charge from anions to cations, so they compare only between sites with like neighbours, and to about 0.03 electron. In our tests an imbalance of under 0.2 electron followed the gradient poorly.", "At Ca, Ru and B, a coarser mesh of k-points may change the gradient by up to a quarter, or by 0.04 × 10²¹ V/m² where it is small.", "Where the asymmetry is near 1, Vzz's sign and axis say little."]}, "run_times": {"this_property": ["r²SCAN single point with electric field gradients (6 atoms, 3,920 k-points): 11 s on 16 vCPUs (AMD EPYC).", "r²SCAN single point with electric field gradients (6 atoms, 1,936 k-points): 15 s on 4 vCPUs (AMD EPYC).", "r²SCAN single point (6 atoms, 864 k-points): 13 s on 4 vCPUs (AMD EPYC).", "Together these used 4.8 vCPU-minutes."]}}